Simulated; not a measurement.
{"formula": "Li6FeCl8", "space_group": "I4/mmm", "property": "magnetic ground state among collinear orders", "method": {"name": "r²SCAN+U (U = 2.5 eV on Fe)", "program": "dft", "known_error": "On oxides and halides with a U in our tests, it told rightly whether a magnet has a net moment or is an antiferromagnet in 158 of 184, missed measured ordered moments by 0.3 μB on average, and gave an order to 10 of 11 that really have none. Its competing phases and elements may have used one too. Put on one zero, their energies agreed within 0.13 meV per atom in nine of ten, but about one magnetic run in fifty ended in another state."}, "notes": ["The moments are spins alone, and a site's is that within a sphere whose radius is about 0.4 of its atom's shortest bond.", "A label such as Cl3 counts that element's sites, in the structure's order.", "In our tests on five chlorides and bromides, the gap in r²SCAN with a U was up to 1.5 eV too narrow.", "With a U, an order of the d orbitals can distort a crystal far more than it really does."], "caution": "Some of these results are doubtful; see the notes after them.", "values": {"magnetic_order": "antiferromagnetic", "kind_of_order_is_decided_in_this_method": true, "net_moment_μB_per_formula_unit": 0.0, "site_moments_μB": {"Fe": [3.61, -3.61], "Cl3": [0.03, -0.03]}, "list_of_orders": [{"order": "the ground state's order (spins opposed in all of the Fe–Fe pairs at 7.24 Å and half at 7.26 Å)", "energy_meV_per_magnetic_atom": -1.1}, {"order": "spins opposed in none of the Fe–Fe pairs at 7.24 Å and all at 7.26 Å", "energy_meV_per_magnetic_atom": -1.0}, {"order": "spins opposed in half of the Fe–Fe pairs at 7.24 Å and half at 7.26 Å", "energy_meV_per_magnetic_atom": -0.8}, {"order": "parallel spins", "energy_meV_per_magnetic_atom": 0}]}, "structure": {"cell": {"a": 7.243, "c": 10.289}, "sites": [["Li", "4c", 0, 0.5, 0], ["Li", "8f", 0.25, 0.25, 0.25], ["Fe", "2a", 0, 0, 0], ["Cl", "4d", 0, 0.5, 0.25], ["Cl", "4e", 0, 0, 0.2433], ["Cl", "8h", 0.242, 0.242, 0]], "relaxed_in": "r²SCAN+U (U = 2.5 eV on Fe)", "starting_structure": "a calculated one from the Materials Project"}, "ground_state": {"method": "r²SCAN+U", "program": "dft", "energy_above_hull_meV_per_atom": 2}, "notes_on_the_results": {"notes": ["By their coarse meshes of k-points, the list's energies can be several meV off.", "The crystal's structure is within 0.1 Å of space group Fm-3m.", "The crystal's relaxation began in space group Fm-3m with 15 atoms in the primitive cell, and didn't keep that symmetry.", "Spins are opposed in all of the Fe–Fe pairs at 7.23 Å and in 3/5 at 7.26 Å. The spins form alternating (110) layers, 5.1 Å apart. In the usual cubic axes of the undistorted crystal, they are (100) layers. With its spins parallel, the net moment is 4.00 μB per formula unit, which counts the spin outside the spheres too. The spins lie 7.2 Å or more apart and hardly couple, so they would be paramagnetic at all but the lowest temperatures.", "This is the lowest state found from five collinear starts. The list's distances and energies, per Fe, are from rougher runs with fewer k-points, on the structure relaxed from parallel spins. With the full k-points, and relaxed only where that promised a gain, this state lies 1.1 meV per Fe below parallel spins. Relaxing this order promised next to no gain, so its structure is the one to which the parallel start relaxed. The list leaves out the state without moments, which lies at +1991.", "The electrons with a U may settle in several states, and this is the lowest that a search found in this cell. The orbitals with a U have less symmetry than the starting structure, and the atoms were free to follow. A run that starts from free atoms' orbitals, with high parallel spins, ends instead in a metal. That lies 76 meV per atom above the lowest state that a search of the orbitals finds, with both on a starting guess that a learned potential had relaxed and DFT hadn't."]}}